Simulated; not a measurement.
{"formula": "Yb2YTaO7", "space_group": "Cmcm", "property": "magnetic ground state among collinear orders", "method": {"name": "r²SCAN", "program": "dft", "known_error": "On compounds of Ce, Yb and the actinides in our tests, it told rightly whether a magnet has a net moment or is an antiferromagnet in 29 of 41, and gave moments to 30 of 43 that have no magnetic order. Its competing phases and elements may have used any of our builds. Put on one zero, their energies agreed within 0.13 meV per atom in nine of ten, but about one magnetic run in fifty ended in another state."}, "notes": ["The moments are spins alone, and a site's is that within a sphere whose radius is about 0.4 of its atom's shortest bond.", "The values with spin–orbit coupling rest on a further run, with no atom moved and the spins started along c. All the others leave it out.", "r²SCAN binds trivalent Yb too weakly, by about 0.6 eV for each Yb atom beyond its usual error, and divalent YbCl₂ by 0.4, in our tests against measurement. It also puts Yb's filled 4f levels too high, which narrows the gap of a compound of divalent Yb or closes it.", "Beside the open 4f shell of trivalent Ce, Eu or Yb, the gap in r²SCAN usually opens at the 4f levels, and was 4 to 8 times too narrow in our tests on five oxides.", "With spin–orbit coupling a gap in r²SCAN is usually too narrow, so it needn't be nearer the real one than the gap without."], "caution": "Some of these results are doubtful; see the notes after them.", "values": {"magnetic_order": "antiferromagnetic", "kind_of_order_is_decided_in_this_method": false, "net_moment_μB_per_formula_unit": 0.0, "site_moments_μB": {"Yb": [0.91, -0.91]}, "with_spin_orbit": {"sizes_of_spin_moments_μB": {"Yb": 0.84}}, "without_it_on_the_same_k_points": {"sizes_of_spin_moments_μB": {"Yb": 0.91}}, "list_of_orders": [{"order": "the ground state's order (spins opposed in all of the Yb–Yb pairs at 3.41 Å, none at 3.74 Å and all at 5.20 Å)", "energy_meV_per_magnetic_atom": -0.5}, {"order": "spins opposed in all of the Yb–Yb pairs at 3.41 Å, none at 3.74 Å and none at 5.20 Å", "energy_meV_per_magnetic_atom": -0.5}, {"order": "spins opposed in all of the Yb–Yb pairs at 3.41 Å, half at 3.74 Å and all at 5.20 Å", "energy_meV_per_magnetic_atom": -0.4}, {"order": "spins opposed in all of the Yb–Yb pairs at 3.41 Å, all at 3.74 Å and all at 5.20 Å", "energy_meV_per_magnetic_atom": -0.3}, {"order": "parallel spins", "energy_meV_per_magnetic_atom": 0}]}, "structure": {"cell": {"a": 7.3, "b": 10.392, "c": 7.432}, "sites": [["Yb", "8g", 0.2335, 0.2663, 0.25], ["Y", "4a", 0, 0, 0], ["Ta", "4b", 0, 0.5, 0], ["O", "4c", 0, 0.1402, 0.25], ["O", "4c", 0, 0.4322, 0.25], ["O", "4c", 0, 0.8689, 0.25], ["O", "16h", 0.1996, 0.3746, 0.533]], "relaxed_in": "r²SCAN", "starting_structure": "a guess, made by putting other elements into another crystal's structure, and relaxing or resizing it with learned potentials"}, "ground_state": {"method": "r²SCAN", "program": "dft", "energy_above_hull_meV_per_atom": 0}, "notes_on_the_results": {"notes": ["By their coarse meshes of k-points, the list's energies can be several meV off.", "The lowest orders that were compared lie within 1 meV per magnetic atom of each other, so in this method the crystal would order only below about 10 K, if at all, unless other pairs of spins couple more strongly.", "The magnetic order is undecided, since the lowest states are too close to rank with confidence. One of them has a net moment of 1.0 μB per formula unit, and the values are for another. Spins are opposed in all of the Yb–Yb pairs at 3.41 Å and in none at 3.74 Å. The spins form alternating (110) layers, 3.0 Å apart.", "This is the lowest state found from 15 collinear starts. The list's distances and energies, per Yb, are from rougher runs with fewer k-points, on the structure relaxed from parallel spins. With the full k-points, and relaxed only where that promised a gain, this state lies 0.5 meV per Yb below parallel spins. Relaxing this order promised next to no gain, so its structure is the one to which the parallel start relaxed. The gap depends on the order: in r²SCAN and on the same k-points, another state, with a net moment of 1.0 μB per formula unit, has a gap that is 0.13 eV narrower. In the rougher runs, an opposed order at −0.3 meV per Yb has a gap in r²SCAN that is 0.21 eV wider than parallel spins'. The list leaves out further states, from −0.3 up."]}}